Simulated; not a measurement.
{"formula": "La3ZnGa2", "space_group": "P4/mmm", "property": "optical response and colour of a metal", "method": {"name": "r²SCAN", "program": "dft", "known_error": "In our tests on 21 metals, its reflectance near 633 nm missed the measured one by 4 percentage points in the median, but by 19 to 28 in copper, TiN and AuAl₂, and in an earlier test by 38 in VN."}, "notes": ["The spectrum is that of independent particles, without local fields or spin–orbit coupling. The free electrons' damping isn't calculated, but taken as 0.1 eV. The transitions between bands are smeared by 0.1 eV, and their lifetimes, which would smooth peaks and dips, are left out.", "A reflectance is a flat surface's at normal incidence, and the colour is that of its mirror reflection in daylight. They and ε are means over polarisations. The film is free-standing and has that mean ε, and the sunlight is AM1.5G. The sphere is far smaller than the wavelength, and a value for a range is a mean over photon energy. The dip is the lowest clear local minimum from 390 to 750 nm, and its place is only rough.", "r²SCAN misplaces the f levels of La, so the transitions from or to them are unreliable.", "The lowest plasmon is taken as the first energy at which ε₁ rises through zero with an ε₂ under 2, or under 5 if that zero is sharp. The strongest peak of energy loss can lie far higher. Over 8 eV ε₁ often grazes zero, so the plasmon can be many eV wide, and another zero could have counted. Its energy hasn't been tested against measurement."], "caution": "The crystal's structure or ground state is in some doubt; see the notes after the results.", "structure": {"cell": {"a": 3.735, "c": 11.516}, "sites": [["La", "1a", 0, 0, 0], ["La", "2g", 0, 0, 0.3327], ["Zn", "1d", 0.5, 0.5, 0.5], ["Ga", "2h", 0.5, 0.5, 0.1717]], "relaxed_in": "r²SCAN", "starting_structure": "a calculated one from the Alexandria database"}, "values": {"unscreened_plasma_energy_of_free_electrons_eV": 3.34, "polarisation_of_plasmon_and_onset": "none, as they are those of the mean ε", "lowest_plasmon_eV": 12.31, "interband_onset_eV": null, "reflectance_percent": {"450 nm": 62, "550 nm": 63, "633 nm": 56, "650 nm": 57}, "permittivity_at_633_nm": {"ε1": -1.6, "ε2": 22}, "dip_in_reflectance": {"wavelength_nm": 630, "reflectance_percent": 56}, "interband_ε2": {"0.5 eV": 38, "0.75 eV": 27, "1 eV": 37, "1.25 eV": 46, "1.5 eV": 38, "2 eV": 23, "3 eV": 10, "5 eV": 7.1}, "plasmonic_quality_−ε1/ε2_at_633_nm": 0.07, "colour_CIELAB": {"L*": 83, "a*": -4, "b*": 0, "C*": 4}, "sunlight_absorbed_by_an_opaque_piece_percent": 38, "daylight_through_a_10_nm_film_percent": 18, "width_of_hyperbolic_range_eV": 0.0, "absorption_of_a_small_sphere_in_water_um2_per_um3": {"400 to 700 nm": 16, "700 to 1350 nm": 3.7}, "mean_interband_ε2_from_800_to_2500_nm": 37}, "ground_state": {"method": "r²SCAN", "program": "dft", "energy_above_hull_meV_per_atom": 50, "magnetic_order": "none"}, "notes_on_the_results": {"notes": ["The free electrons' plasma energy is 3.34 eV (3.3 across c and 3.4 along c). The mean ε₁ first rises through zero at 0.64 eV, but with an ε₂ of 29 that is too damped to count as a plasmon. The lowest zero that is sharp, or has little loss, is the plasmon at 12.31 eV.", "Up to 8 eV, the mean ε₂ of the transitions between bands has local peaks of 46 at 1.2 eV and 7.2 at 5.0 eV. It is already over 1 at 0.3 eV, the lowest energy that is looked at, so no onset is given. A clear window, in which it stays under 1 just above the plasmon, is looked for only where the plasmon lies under 5 eV.", "Between 0.5 and 5 eV, a small sphere of it in water absorbs with its most prominent peak at 4.28 eV, where its cross-section for each volume is 85 μm² per μm³ and ε is −2.8 + 5.3i for the polarisation that absorbs most. The sphere's plasmon needs ε₁ near −3.5 and a small ε₂.", "From 4.64 eV to 4.82 eV, ε₁ is negative for one polarisation and positive for another, and that is the widest of several such stretches. But to count as hyperbolic it has to be larger in size than ε₂ in both, and no such range is 0.05 eV wide. Within that stretch it comes nearest at 4.72 eV, where ε is −1.1 + 5.6i across c and 0.32 + 5.8i along c.", "The remaining notes are on the crystal's structure and ground state.", "Another structure of this formula, one from Alexandria in space group P-3m1, lies 8 meV per atom below the crystal."]}, "run_times": {"this_property": ["r²SCAN single point with independent-particle optics (6 atoms, 384 k-points, 192-point k-mesh for the optics, 119 bands, k·p interpolation between the k-points): 64 s on 4 vCPUs (AMD EPYC)."]}}